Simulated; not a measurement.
{"material": "amorphous Si₆₁N₃₉ at 2.618 g/cm³", "family": "covalent amorphous films", "design": {"base": "Si", "second": "N", "second_percent": 39, "third": null, "third_percent": 0, "fourth": null, "fourth_percent": 0, "packing": 96}, "nominal_atomic_percent": {"N": 39.0, "Si": 61.0}, "method": "One cell of this glass, which learned potentials quenched from the melt and DFT then relaxed. One cell's values scatter about the glass's. Springs hindered gas molecules from forming while it was hot, and where there is Si they also hinder any O from bonding to C or H. The density is an input. So fast a quench leaves far more dangling bonds than a real film has, and the composition may really crystallise or unmix. VASP then calculated the cells in r²SCAN+rVV10 at one k-point, without spin. A cell counts as relaxed if no force is over 0.15 eV/Å. A learned potential proposes how the ions follow a strain or a field, and directions in which it slides are pinned. That can leave one cell's modulus a fifth too high. The moduli are Voigt's averages, an upper bound. Neighbours are counted within 0.4 Å of the sum of their covalent radii but not across four-membered rings, and their means are over the atoms other than hydrogen. The mean bond length averages each kind of bond's median, and leaves out bonds to hydrogen. The formation energy is from the elements' crystals and molecules, whose runs had their own cutoff and k-meshes, with no correction. The electrons' responses are plain r²SCAN's. The spectrum is of independent electrons on a finer mesh, with the empty bands raised by HSE06's shift. The index is at 633 nm, from ε∞ in a finite field, with that spectrum's dispersion. A defect's absorption can pull a cell's index below √ε∞.", "check_against_measurements": {"summary": "Against measurements on deposited films, at their measured densities, this method's mean error, and its root-mean-square error in a change, were: Young's modulus 15% high and 31% (9 cases, and 4 with no value); index 31% high and 76% (10 cases, and 7 with no value); dielectric constant κ 4% low and 23% (13 cases, and 1 with no value). Over amorphous materials of all sorts, they were 1% high and 2% for 50 bond lengths, and 1% high and 13% for 53 coordination numbers. The index did no better than predicting no change. No formation energy or thermal conductivity was compared.", "properties": {"Young's modulus": {"bar": "missed, with an error in a change of 31%, against a bar of 22% and 143% for predicting no change", "least_change_taken_as_resolved": "37%"}, "dielectric constant κ": {"bar": "missed, with an error in a change of 23%, against a bar of 15% and 40% for predicting no change", "least_change_taken_as_resolved": "27%"}, "mean bond length": {"bar": "missed, with an error in a change of 2.7% among films, against a bar of 2% and 22% for predicting no change", "least_change_taken_as_resolved": "4%"}, "mean coordination number": {"bar": "missed, with an error in a change of 13% (15% among films), against a bar of 10% and 69% for predicting no change", "least_change_taken_as_resolved": "17%"}}, "failed": {"refractive index": "an error in a change of 76%, against a bar of 3.5% and 18% for predicting no change"}}, "atoms_in_the_cell": {"N": 38, "Si": 60}, "density_g_per_cm3": 2.618, "youngs_modulus_gpa": 167.906, "mean_coordination": 3.592, "mean_bond_length_angstrom": 1.985, "formation_energy_ev_per_atom": -0.548, "pressure_gpa": -5.243, "bulk_modulus_gpa": 107.293, "shear_modulus_gpa": 67.749, "hse06_gap_between_levels_at_gamma_ev": 0.457, "failures": ["It gave no response to a field. Its ε∞ was very uneven or far too large, as a level in the gap can make it, and is left out."], "structure_from_the_learned_potential": {"cubic_cell_side_angstrom": 11.204, "positions_angstrom": {"N": [[3.145, 5.24, 3.345], [5.813, 4.918, 2.791], [3.248, 1.49, 10.661], [3.599, 5.597, 8.05], [2.307, 7.3, 5.385], [0.381, 3.598, 3.617], [0.726, 3.267, 0.537], [10.916, 9.284, 9.681], [3.227, 11.095, 3.728], [6.971, 6.976, 3.974], [3.851, 3.772, 0.98], [4.844, 5.54, 5.484], [0.04, 2.688, 6.394], [3.031, 9.3, 7.943], [1.993, 10.306, 6.1], [2.073, 1.879, 2.114], [4.834, 3.327, 9.5], [8.673, 5.717, 10.26], [3.778, 1.032, 7.832], [8.146, 3.399, 2.769], [2.117, 3.142, 8.417], [11.184, 9.57, 1.272], [8.056, 8.871, 2.189], [9.109, 3.063, 0.138], [10.249, 1.411, 2.005], [10.761, 0.703, 10.704], [6.657, 4.081, 0.337], [4.41, 2.636, 3.54], [7.646, 3.527, 8.884], [1.951, 1.697, 4.796], [8.238, 6.034, 1.7], [2.167, 4.452, 5.855], [10.537, 2.819, 8.983], [4.867, 6.035, 10.735], [0.385, 10.516, 3.914], [9.728, 10.681, 8.095], [4.46, 9.063, 5.431], [1.097, 0.569, 8.371]], "Si": [[9.815, 8.922, 8.314], [0.44, 2.476, 2.252], [3.133, 5.687, 5.039], [4.032, 9.292, 0.298], [6.303, 11.18, 3.505], [0.778, 9.195, 2.804], [3.677, 6.557, 9.541], [9.433, 2.416, 6.121], [5.713, 1.985, 4.601], [8.174, 9.805, 3.665], [5.94, 10.435, 9.319], [8.655, 2.196, 1.635], [11.068, 5.3, 3.26], [1.764, 11.179, 4.696], [4.286, 4.132, 2.658], [3.079, 1.578, 3.486], [10.571, 2.445, 10.66], [7.251, 4.601, 1.886], [10.275, 11.091, 0.982], [10.993, 10.98, 9.243], [9.507, 6.307, 0.491], [0.692, 7.266, 4.451], [11.057, 8.371, 11.156], [0.436, 5.15, 0.81], [7.706, 8.088, 5.11], [6.75, 11.005, 7.163], [5.026, 4.301, 10.969], [7.998, 4.108, 10.46], [2.609, 2.575, 0.649], [6.241, 5.473, 4.404], [2.166, 4.71, 7.614], [2.923, 8.807, 6.214], [2.954, 8.526, 2.254], [7.691, 3.395, 4.511], [8.319, 7.007, 9.047], [0.459, 6.021, 8.478], [1.146, 3.165, 5.155], [0.67, 2.266, 7.993], [4.186, 8.808, 9.136], [5.631, 7.482, 0.412], [5.256, 1.532, 6.906], [6.729, 0.694, 1.316], [10.123, 10.098, 4.827], [9.989, 7.905, 5.986], [2.08, 6.259, 2.413], [7.223, 8.751, 10.337], [9.659, 5.895, 7.404], [5.975, 8.982, 6.322], [4.744, 0.371, 11.098], [9.065, 0.124, 6.613], [7.243, 7.349, 2.262], [6.013, 3.445, 8.178], [6.153, 7.413, 8.04], [4.376, 9.788, 3.807], [2.501, 10.975, 7.629], [3.482, 2.25, 9.088], [8.111, 10.034, 0.864], [9.18, 3.583, 8.024], [5.173, 5.463, 7.23], [1.432, 6.677, 10.479]]}}, "structure_relaxed_by_dft": {"cubic_cell_side_angstrom": 11.204, "positions_angstrom": {"N": [[3.115, 5.202, 3.356], [5.794, 4.906, 2.792], [3.264, 1.499, 10.66], [3.604, 5.608, 8.06], [2.299, 7.308, 5.357], [0.362, 3.537, 3.642], [0.718, 3.257, 0.565], [10.979, 9.314, 9.72], [3.237, 11.079, 3.752], [6.902, 7.002, 3.931], [3.836, 3.775, 0.985], [4.829, 5.519, 5.49], [0.025, 2.677, 6.408], [3.044, 9.317, 7.947], [1.992, 10.323, 6.12], [2.084, 1.856, 2.116], [4.816, 3.361, 9.511], [8.698, 5.692, 10.23], [3.773, 1.064, 7.825], [8.153, 3.428, 2.768], [2.095, 3.193, 8.423], [0.008, 9.594, 1.268], [8.022, 8.896, 2.182], [9.095, 3.068, 0.155], [10.234, 1.395, 2.014], [10.733, 0.717, 10.71], [6.643, 4.096, 0.333], [4.417, 2.61, 3.53], [7.634, 3.501, 8.89], [1.959, 1.69, 4.804], [8.212, 6.07, 1.672], [2.135, 4.467, 5.87], [10.521, 2.821, 8.996], [4.845, 6.07, 10.757], [0.405, 10.471, 3.934], [9.856, 10.62, 8.025], [4.459, 9.061, 5.449], [1.129, 0.602, 8.41]], "Si": [[10.062, 8.852, 8.242], [0.446, 2.435, 2.266], [3.117, 5.682, 5.045], [3.975, 9.313, 0.295], [6.314, 11.175, 3.518], [0.775, 9.166, 2.797], [3.618, 6.564, 9.57], [9.432, 2.394, 6.126], [5.709, 1.97, 4.614], [8.188, 9.809, 3.675], [5.925, 10.386, 9.288], [8.64, 2.194, 1.642], [10.915, 5.169, 3.301], [1.768, 11.174, 4.71], [4.27, 4.117, 2.659], [3.084, 1.553, 3.489], [10.56, 2.462, 10.674], [7.234, 4.627, 1.875], [10.257, 11.081, 0.979], [11.014, 10.994, 9.258], [9.487, 6.353, 0.459], [0.672, 7.227, 4.408], [11.138, 8.371, 11.16], [0.429, 5.148, 0.897], [7.715, 8.06, 5.091], [6.776, 10.994, 7.172], [5.01, 4.333, 10.98], [7.989, 4.105, 10.46], [2.604, 2.573, 0.655], [6.212, 5.487, 4.392], [2.124, 4.789, 7.637], [2.905, 8.807, 6.228], [2.984, 8.522, 2.28], [7.701, 3.407, 4.509], [8.343, 7.016, 9.001], [0.571, 6.446, 8.269], [1.152, 3.151, 5.184], [0.664, 2.286, 8.017], [4.161, 8.777, 9.145], [5.632, 7.531, 0.374], [5.268, 1.525, 6.919], [6.719, 0.689, 1.319], [10.128, 10.046, 4.834], [9.992, 7.792, 5.926], [2.047, 6.259, 2.461], [7.298, 8.751, 10.298], [9.714, 5.865, 7.462], [5.995, 8.967, 6.313], [4.75, 0.365, 11.076], [9.088, 0.096, 6.615], [7.196, 7.379, 2.225], [6.004, 3.451, 8.199], [6.16, 7.394, 8.034], [4.386, 9.767, 3.815], [2.508, 10.989, 7.643], [3.464, 2.286, 9.085], [8.109, 10.042, 0.844], [9.178, 3.596, 8.029], [5.166, 5.475, 7.24], [1.392, 6.57, 10.432]]}}, "run_times": ["melt and quenches on learned NEPs in LAMMPS, and an anneal on PET-MAD-S 1.6, 6 runs (98 to 102 atoms): 2,502 to 2,880 s each on 4 vCPUs (Intel Xeon).", "r²SCAN+rVV10 relaxation in VASP, 6 runs (98 to 102 atoms): 345 to 908 s each on 16 vCPUs (AMD EPYC, Intel Xeon).", "r²SCAN response to a field in VASP, 4 runs (98 to 102 atoms): 1,590 to 2,392 s each on 16 vCPUs (AMD EPYC).", "r²SCAN+rVV10 force constants in VASP, 4 runs (98 to 102 atoms): 433 to 592 s each on 16 vCPUs (AMD EPYC, Intel Xeon).", "r²SCAN+rVV10 elastic constants in VASP, 6 runs (98 to 102 atoms): 695 to 1,142 s each on 16 vCPUs (AMD EPYC).", "HSE06 levels in VASP, 4 runs (98 to 102 atoms): 93 to 128 s each on 16 vCPUs (AMD EPYC).", "r²SCAN optical spectrum in VASP, 4 runs (98 to 102 atoms): 285 to 716 s each on 16 vCPUs (AMD EPYC, Intel Xeon)."]}